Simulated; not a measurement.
{"formula": "Sc2CoSn6", "space_group": "Cmmm", "property": "plasma frequency and Fermi velocity", "method": {"name": "r²SCAN", "program": "The DFT code and BoltzTraP2 26.3.1", "known_error": "In our tests on 28 metals, its plasma frequencies missed the measured ones by 13% in the median and were mostly too high, most of all in the magnets Fe and FeSn, at 1.7 and 2.6 times the measured."}, "notes": ["BoltzTraP2 interpolated the bands from 3184 irreducible k-points. The sums over the Fermi surface are at 300 K, without spin–orbit coupling. The plasma frequency is Drude's, unscreened. All electrons are taken to have one mean free path λ, which isn't calculated. Correlations that make electrons heavier are left out.", "The remaining notes are on the crystal's structure and ground state.", "r²SCAN puts the magnetic metals Cr, Fe and Co too low in energy beside many of their compounds, so one that has been made can seem unstable, most of all where that element is among its competing phases. r²SCAN puts grey tin, the reference for Sn, about 0.1 eV per atom too far below white tin, the metal (against the real difference in Mehl et al., arXiv:2010.07168). So a metal's formation energy can be about 0.1 eV too high for each Sn atom, as our fit to measured intermetallics also finds, with a wide scatter. That changes its energy above the hull only where elemental Sn is a competing phase."], "structure": {"cell": {"a": 4.241, "b": 22.128, "c": 4.276}, "sites": [["Sc", "4i", 0, 0.1791, 0], ["Co", "2c", 0.5, 0, 0.5], ["Sn", "4i", 0, 0.4294, 0], ["Sn", "4j", 0, 0.071, 0.5], ["Sn", "4j", 0, 0.2955, 0.5]], "relaxed_in": "r²SCAN", "starting_structure": "a calculated one, made by putting other elements into a structure from the Materials Project or the Crystallography Open Database and relaxing it with the learned potential PET-OMat"}, "values": {"plasma_frequency_eV": 4.09, "rms_fermi_velocity_1e5_m_per_s": 5.81, "resistivity_times_mean_free_path_1e-16_ohm_m2": 17.9, "lowest_plasma_frequency_eV": 3.02, "highest_plasma_frequency_eV": 4.97, "resistivity_times_mean_free_path_along_best_axis_1e-16_ohm_m2": 12.5, "resistivity_times_mean_free_path_along_worst_axis_1e-16_ohm_m2": 30.9}, "ground_state": {"method": "r²SCAN", "program": "dft", "energy_above_hull_meV_per_atom": 28, "magnetic_order": "none"}, "notes_on_the_results": {"notes": ["The plasma frequency is 4.97 eV along a, 4.05 along c and 3.02 along b, with a root mean square of 4.09. On their own k-mesh, these sums have 0.42 states per eV and atom at the Fermi level.", "The resistivity times λ is 12.5 × 10⁻¹⁶ Ω m² along a, 18.0 along c and 30.9 along b, with a harmonic mean of 17.9."]}, "run_times": {"this_property": ["r²SCAN single point with band energies, 8 runs (9 atoms, 243 k-points): from 9 s (bands at 85 k-points) to 40 s (bands at 1,592 k-points) on 16 vCPUs (AMD EPYC), summing to 3.0 min.", "BoltzTraP2, band interpolation and Boltzmann transport, 3 runs (9 atoms, 5 bands): from 4 s (85 irreducible k-points) to 12 s (1,269 irreducible k-points) on 4 vCPUs (AMD EPYC), summing to 22 s.", "BoltzTraP2, band interpolation and Boltzmann transport (9 atoms, 5 bands, 3,184 irreducible k-points): 30 s on 32 vCPUs (Intel Xeon).", "Together these used 65 vCPU-minutes."]}}